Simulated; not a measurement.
{"formula": "Rb4Pr3BiS8", "space_group": "R-3m", "property": "relaxed structure and formation energy", "method": {"name": "r²SCAN+rVV10", "program": "Our DFT code, and our DFT code for spin–orbit coupling"}, "notes": ["A learned potential took the relaxation's first steps, and DFT finished it. No distortion of lower symmetry was looked for, except any that an order of spins or orbitals brings, so the crystal may be unstable against one.", "The values with spin–orbit coupling rest on a further run, with no atom moved. All the others leave it out. In our tests on four compounds of Pb, formation energies lay 0.12 eV per atom below measured enthalpies on average without the coupling, and 0.03 below with it.", "The hull is built from a list of measured and predicted phases of these elements, in the same method. Most of those were relaxed by a learned potential and then loosely by DFT, which in a few left the potential's cell as it was.", "A label such as Rb1 counts that element's sites, in the structure's order.", "The formation energy is relative to bcc Rb, double hcp Pr, rhombohedral Bi and orthorhombic S₈.", "Our list of phases has no other structure of this formula, so none was compared.", "Pr is calculated as trivalent, with its 4f electrons held in the core, so their moment and levels are left out. Its PAW file is pslibrary's, regenerated with an added f projector that was set by agreement with VASP.", "The gap in r²SCAN+rVV10 is usually too narrow, but the 4f levels that are left out, above all Pr's and Tb's, can really lie inside a wide gap, and make the real one narrower still.", "With spin–orbit coupling a gap in r²SCAN+rVV10 is usually too narrow, so it needn't be nearer the real one than the gap without."], "caution": "Some of these results are doubtful; see the notes after them.", "values": {"formation_energy_eV_per_atom": -1.823, "energy_above_hull_meV_per_atom": 0, "band_gap_eV": 2.61, "density_g_per_cm3": 4.36, "volume_Å3_per_atom": 29.27, "magnetic_order_without_4f_moments": "none", "formation_energy_with_spin_orbit_eV_per_atom": -1.8, "band_gap_with_spin_orbit_eV": 2.5, "dimensions_of_bonding": 3, "is_polar": false, "nearest_neighbours_Å": {"Bi–S": 2.86, "Pr–S": 2.88, "Rb–S": 3.32}, "neighbours": {"Rb1": "6 S at 3.34 Å [RbS₆ octahedron, angles 79 to 101°]", "Rb2": "6 S (4 at 3.32 and 2 at 3.33 Å) [RbS₆ octahedron, angles 78 to 102°]", "Pr": "6 S at 2.88 Å [PrS₆ octahedron, angles 85 to 95°]", "Bi": "6 S at 2.86 Å [BiS₆ octahedron, angles 86 to 94°]", "S1": "3 Pr at 2.88 Å and 3 Rb at 3.33 Å", "S2": "1 Bi at 2.86 Å, 2 Pr at 2.88 Å and 3 Rb (2 at 3.32 and 1 at 3.34 Å)"}, "lowest_mixture_of_other_formulas": [{"formula": "RbPrS2", "space_group": "R-3m", "share_of_atoms": 0.75, "formation_energy_eV_per_atom": -2.118, "structure_is_from": "the Materials Project"}, {"formula": "RbBiS2", "space_group": "R-3m", "share_of_atoms": 0.25, "formation_energy_eV_per_atom": -0.934, "structure_is_from": "the Materials Project"}], "energy_above_that_mixture_meV_per_atom": -1}, "structure": {"cell": {"a": 8.418, "c": 22.893}, "sites": [["Rb", "3a", 0, 0, 0], ["Rb", "9e", 0.5, 0, 0], ["Pr", "9d", 0.5, 0, 0.5], ["Bi", "3b", 0, 0, 0.5], ["S", "6c", 0, 0, 0.234], ["S", "18h", 0.1655, 0.8345, 0.5672]], "relaxed_in": "r²SCAN+rVV10", "before_relaxation": {"source": "a calculated one from the Alexandria database", "space_group": "R-3m", "cell": {"a": 8.488, "c": 23.154}, "sites": [["Rb", "3a", 0, 0, 0], ["Rb", "9e", 0.5, 0, 0], ["Pr", "9d", 0.5, 0, 0.5], ["Bi", "3b", 0, 0, 0.5], ["S", "6c", 0, 0, 0.2328], ["S", "18h", 0.1658, 0.8342, 0.5663]]}}, "notes_on_the_results": {"notes": ["Through its 6 S, Pr shares edges with 4 Pr and 2 Bi. Through its 6 S, Bi shares edges with 6 Pr. That count leaves out Rb.", "Formation energies here have false steps from one lanthanide to the next. The energy above the hull mostly cancels these steps. These calculations overstate the lanthanides' contraction. In our r²SCAN tests against measured cells, insulators' volumes were typically 2% too large with Pr or Nd and 1 to 2% too small with Dy to Tm, against 0.5% too large with Y, La or Lu.", "No moments survive from a start with parallel spins.", "Whether the band gap is direct is left open, since the calculated cell is nearly 4 copies of a smaller one, whose bands it folds together.", "The earlier builds can't add it with PAW files that hold 4f electrons in the core. The two runs' gaps are 2.52 eV with the coupling and 2.63 eV without it, and the gap that is given adds that change to the ground state's own."], "on_the_method": {"known_error": "On compounds with a large volume per atom in our tests, it missed measured formation enthalpies by 0.06 eV per atom and volumes by 1.7% on average. Its competing phases and elements may have used any of our builds. Put on one zero, their energies agreed within 0.13 meV per atom in nine of ten, but about one magnetic run in fifty ended in another state."}}, "run_times": {"relaxation_and_ground_state": ["The learned potential PET-OMat, first guess at the structure, which DFT may not use (16 atoms): 7 s on 4 vCPUs (AMD EPYC).", "Our DFT code, r²SCAN+rVV10 single point (16 atoms, 25 k-points, spin-polarised): 20 s on 4 vCPUs (Intel Xeon).", "Our DFT code, r²SCAN+rVV10 single point (16 atoms, 108 k-points): 4 s on 16 vCPUs (AMD EPYC).", "Our DFT code, r²SCAN+rVV10 relaxation (16 atoms, 25 k-points, 4 steps): 7 s on 16 vCPUs (Intel Xeon).", "Our DFT code, r²SCAN+rVV10 single point with band energies, 2 runs (16 atoms, 25 k-points): 7 s (bands at 24 k-points) and 10 s (bands at 36 k-points) on 16 vCPUs (Intel Xeon).", "Our DFT code, r²SCAN+rVV10 single point with band energies (16 atoms, 16 k-points, bands at 10 k-points): 33 s on 4 vCPUs (Intel Xeon).", "Our DFT code, r²SCAN+rVV10+SOC single point with band energies (16 atoms, 16 k-points, bands at 10 k-points, with a search for the band edges over many further k-points): 2.2 min on 4 vCPUs (Intel Xeon).", "Together these used 20 vCPU-minutes."]}}